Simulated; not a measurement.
{"formula": "Sc2FeCu", "space_group": "Fm-3m", "property": "optical response and colour of a metal", "method": {"name": "r²SCAN", "program": "dft", "known_error": "In our tests on 21 metals, its reflectance near 633 nm missed the measured one by 4 percentage points in the median, but by 19 to 28 in copper, TiN and AuAl₂, and in an earlier test by 38 in VN."}, "notes": ["The spectrum is that of independent particles, without local fields or spin–orbit coupling. The free electrons' damping isn't calculated, but taken as 0.1 eV. The transitions between bands are smeared by 0.1 eV, and their lifetimes, which would smooth peaks and dips, are left out.", "A reflectance is a flat surface's at normal incidence, and the colour is that of its mirror reflection in daylight. They and ε are means over polarisations. The film is free-standing and has that mean ε, and the sunlight is AM1.5G. The sphere is far smaller than the wavelength, and a value for a range is a mean over photon energy. The dip is the lowest clear local minimum from 390 to 750 nm, and its place is only rough.", "The lowest plasmon is taken as the first energy at which ε₁ rises through zero with an ε₂ under 2, or under 5 if that zero is sharp. The strongest peak of energy loss can lie far higher. Over 8 eV ε₁ often grazes zero, so the plasmon can be many eV wide, and another zero could have counted. Its energy hasn't been tested against measurement.", "The remaining notes are on the crystal's structure and ground state.", "r²SCAN puts the magnetic metals Cr, Fe and Co too low in energy beside many of their compounds, so one that has been made can seem unstable, most of all where that element is among its competing phases.", "r²SCAN can give a metal moments that are too large, or that the real one lacks, and can choose the wrong order."], "caution": "Some of these results are doubtful; see the notes after them.", "structure": {"cell": {"a": 6.407}, "sites": [["Sc", "8c", 0.25, 0.25, 0.25], ["Fe", "4a", 0, 0, 0], ["Cu", "4b", 0.5, 0.5, 0.5]], "relaxed_in": "r²SCAN", "starting_structure": "a calculated one from the Alexandria database"}, "values": {"unscreened_plasma_energy_of_free_electrons_eV": 3.75, "lowest_plasmon_eV": 13.25, "interband_onset_eV": null, "reflectance_percent": {"450 nm": 36, "550 nm": 60, "633 nm": 65, "650 nm": 65}, "permittivity_at_633_nm": {"ε1": -9.8, "ε2": 17}, "dip_in_reflectance": {"wavelength_nm": 440, "reflectance_percent": 36}, "interband_ε2": {"0.5 eV": 30, "0.75 eV": 35, "1 eV": 47, "1.25 eV": 38, "1.5 eV": 28, "2 eV": 16, "3 eV": 10, "5 eV": 6.2}, "plasmonic_quality_−ε1/ε2_at_633_nm": 0.56, "colour_CIELAB": {"L*": 81, "a*": -1, "b*": 21, "C*": 21}, "sunlight_absorbed_by_an_opaque_piece_percent": 41, "daylight_through_a_10_nm_film_percent": 35, "width_of_hyperbolic_range_eV": null, "absorption_of_a_small_sphere_in_water_um2_per_um3": {"400 to 700 nm": 22, "700 to 1350 nm": 4.4}, "mean_interband_ε2_from_800_to_2500_nm": 37}, "ground_state": {"method": "r²SCAN", "program": "dft", "energy_above_hull_meV_per_atom": 153, "magnetic_order": "antiferromagnetic"}, "notes_on_the_results": {"notes": ["The free electrons' plasma energy is 3.75 eV (3.8 along a, 3.8 along b and 3.6 along c). The mean ε₁ first rises through zero at 0.65 eV, but with an ε₂ of 36 that is too damped to count as a plasmon. The lowest zero that is sharp, or has little loss, is the plasmon at 13.25 eV.", "Up to 8 eV, the mean ε₂ of the transitions between bands has local peaks of 48 at 1.0 eV, 12 at 3.7 eV and 6.6 at 6.4 eV. It is already over 1 at 0.3 eV, the lowest energy that is looked at, so no onset is given. A clear window, in which it stays under 1 just above the plasmon, is looked for only where the plasmon lies under 5 eV.", "Between 0.5 and 5 eV, a small sphere of it in water absorbs with its most prominent peak at 2.44 eV, where its cross-section for each volume is 32 μm² per μm³ and ε is −1.4 + 7.3i for the polarisation that absorbs most. By 5 eV that cross-section has risen further, to 87. The sphere's plasmon needs ε₁ near −3.5 and a small ε₂.", "From 3.78 eV to 3.99 eV, ε₁ is negative for one polarisation and positive for another, and that is the widest of several such stretches. But to count as hyperbolic it has to be larger in size than ε₂ in both, and no such range is 0.05 eV wide. Within that stretch it comes nearest at 3.88 eV, where ε is −1.0 + 12i along a and 0.93 + 11i along c.", "r²SCAN puts the filled d bands of Cu too high, so any transitions from them begin too low, in a true metal by some tenths of an eV. These are the figures of the magnetic order that is given, and can change much with that order. The plasma energy and colour can be far off if the moments are false. Its magnetic order, with its orbitals, has less symmetry than the structure, and so adds to any difference between polarisations. Domains, or warmth, would average that part out.", "The order of its spins splits polarisations that the structure makes alike, so its contrast between polarisations and any hyperbolic range may owe something to that order, and aren't given as values.", "The remaining notes are on the crystal's structure and ground state.", "In its magnetic order, a distortion strains the crystal by up to 0.4%, which is averaged out in the structure that is given."]}, "run_times": {"this_property": ["r²SCAN single point with independent-particle optics (8 atoms, 640 k-points, 320-point k-mesh for the optics, 129 bands, k·p interpolation between the k-points, spin-polarised): 3.3 min on 4 vCPUs (Intel Xeon)."]}}